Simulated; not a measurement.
{"formula": "ScNbO4", "space_group": "Pnc2", "property": "point defect", "of": {"defect": "V on Sc's site"}, "method": {"name": "r²SCAN supercell at one k-point, searched from several starting structures in PBEsol, corrected for its size, and set against HSE06's band edges", "program": "VASP 6.6.1, with our DFT code for the band edges and the permittivity, and pydefect 0.10.1 for the correction", "known_error": "Twenty-nine levels of Ti to Cu, nearly all in tetrahedral semiconductors, were 0.2 eV from measured ones on average, but both in gaps of over 3.5 eV were 0.8 too high; formation energies were 0.5 eV off for Schottky and Frenkel pairs, nearly all in halides, and a like calculation of neutral oxygen vacancies was 0.8 eV off."}, "notes": ["Charges from +2 to −4 were calculated, in a supercell of 96 atoms whose images lie 11.2 Å apart. There, at one mean-value k-point, away from Γ, VASP relaxed 37 defect structures with PBEsol, and then, with r²SCAN, the best at each charge that the defect held. A relaxation stops, often at its first step in the second functional, once it is predicted to gain under 4 meV more in the first or 8 meV in the second, and that gain is counted. One that runs out of steps may have up to 50 meV left. The size correction (after Kumagai and Oba) uses a static permittivity of 18 to 29 by axis.", "Where V has a partly filled d or f shell, its levels are less sure, since r²SCAN misplaces such a shell.", "Only the nearest neighbours are listed, so longer bonds may be left out. In such a compound of Nb, HSE06's gap may be too wide as well as too narrow, and the levels' depths err with it. The edges' error also passes into the formation energies of charged states, and of those with a shallow or localised carrier.", "The remaining notes are on the crystal's structure and ground state.", "In a wide-gap oxide of Ti, V, Nb, Ta, Mo or W, the gap in r²SCAN is typically 0 to 15% below the measured edge of absorption, by our tests."], "caution": "Some of these results are doubtful; see the notes after them.", "structure": {"cell": {"a": 5.104, "b": 4.813, "c": 5.705}, "sites": [["Sc", "2a", 0, 0, 0], ["Nb", "2b", 0.5, 0, 0.3667], ["O", "4c", 0.189, 0.2115, 0.2853], ["O", "4c", 0.337, 0.7397, 0.5658]], "relaxed_in": "r²SCAN", "starting_structure": "a calculated one from the Alexandria database"}, "values": {"host_band_gap_eV": 4.92, "stable_charges": [2, 1, 0, -1], "transition_levels": [{"charges": "+2/+1", "above_valence_band_eV": 2.38, "below_conduction_band_eV": 2.54}, {"charges": "+1/0", "above_valence_band_eV": 2.96, "below_conduction_band_eV": 1.96}, {"charges": "0/-1", "above_valence_band_eV": 4.05, "below_conduction_band_eV": 0.86}], "formation_energy_with_fermi_level_at_valence_band_top_eV": {"+2": -5.23, "+1": -2.85, "0": 0.11, "-1": 4.17}, "formation_energy_with_fermi_level_in_mid_gap_eV": -0.39, "growth_for_these_energies": {"favours_the_defect": "most", "chemical_potentials_from_elements_at_0_K_eV": {"V": -1.05, "Sc": -4.23}, "in_equilibrium_with": ["solid NbVO₄ (structure by analogy)"]}, "unpaired_electrons": {"+2": 0, "+1": 1, "0": 2, "-1": 3}, "capture_of_a_carrier": {"charge_before": 2, "captures": "electron", "zero_phonon_line_eV": 2.54, "relaxation_energy_eV": 0.88, "mean_phonon_energy_meV": 75, "huang_rhys_factor": 11.7, "classical_barrier_to_nonradiative_capture_eV": 0.78, "emission_peak_if_radiative_eV": 1.66, "emission_width_at_300_K_eV": 0.64}}, "ground_state": {"method": "r²SCAN", "program": "our DFT code", "energy_above_hull_meV_per_atom": 14, "magnetic_order": "none"}, "notes_on_the_results": {"notes": ["Aligned by the mean electrostatic potential, HSE06's valence-band top lies 0.71 eV below r²SCAN's, and its conduction-band bottom 0.43 eV above r²SCAN's, whose gap is 3.78 eV with the supercell's settings. Unless it is said below, a deep level stays put while those edges move, so its depth changes by that edge's shift.", "At a charge of +2, it has 6 O at 1.75 to 2.08 Å, where Sc had 6 O at 2.09 to 2.15 Å. At a charge of +1, with one unpaired electron and 86% of the atoms' spin on one V, it has 6 O at 1.77 to 2.08 Å, where Sc had 6 O at 2.09 to 2.15 Å. At a charge of 0, with two unpaired electrons and 89% of the atoms' spin on one V, it has 6 O at 2.01 to 2.04 Å, where Sc had 6 O at 2.09 to 2.15 Å. At a charge of −1, with three unpaired electrons and 75% of the atoms' spin on one V, it has 6 O at 2.04 to 2.08 Å, where Sc had 6 O at 2.09 to 2.15 Å.", "At a charge of +2 the defect can capture an electron from the conduction-band bottom, which frees 2.54 eV. The atoms then move, by 1.9 amu^½ Å in mass-weighted distance, and give 0.88 eV to phonons, so the emission peaks at 1.66 eV. Of that relaxation, 0.28 eV is the correction for the cell's size, mostly for the ions' polarisation beyond it. The motion and its forces are only those within the cell. By the forces that set off that motion, the phonons' mean energy is 75 meV, and so the Huang–Rhys factor is 12. That makes the band 0.61 eV wide at half its height in the cold, and 0.64 eV at 300 K. The two states' parabolas cross 0.78 eV up, which is the classical barrier to capture without light. Any error in HSE06's gap passes into these energies. Stiff modes rule the phonons' mean energy, so the Huang–Rhys factor is a lower bound. This isn't the light of a transition within V's own d or f shells, which wasn't calculated. The electron is taken from its band's edge, though by this method it first traps itself in this crystal, by 0.51 eV, which would lower the zero-phonon line by as much. In our tests in GaN, this method's emission peaks were 0.15 to 0.9 eV too low.", "These further numbers aren't settled. A state at a charge of −2 isn't counted, since a carrier is too loosely held for this method to be trusted on its energy. If it is counted, then by r²SCAN's own states, at +2, +1, 0, −1 and −2, (−1/−2) lies 0.08 eV below the conduction-band bottom. A carrier in a wide orbital is counted from its band edge there, and moves with it from r²SCAN to HSE06. The energy of so spread an electron depends on the cell. At its one k-point, the perfect crystal's lowest empty level lies 0.00 eV above the conduction-band bottom.", "O₂ is taken as no richer than at 1000 K and 1 bar, and all else is at 0 K. With the Fermi level less than 2.85 eV above the valence-band top, or less than 0.75 eV below the conduction-band bottom, its energy is below zero, so it would form until it had pushed the Fermi level back.", "The remaining notes are on the crystal's structure and ground state.", "The crystal lies 14 meV per atom above another structure of this formula, one from the Materials Project in space group P2/c."]}, "run_times": {"this_property": ["Our DFT code, r²SCAN single point (12 atoms, 72 k-points): 8 s on 4 vCPUs (AMD EPYC).", "Our DFT code, HSE06 single point with band energies (12 atoms, 36 k-points, bands at 2 k-points): 35 s on 16 vCPUs (AMD EPYC).", "Our DFT code, r²SCAN single point with band energies (12 atoms, 128 k-points, bands at 4 k-points): 10 s on 4 vCPUs (AMD EPYC).", "Our DFT code, r²SCAN DFPT Γ-point phonons, permittivity and Born charges with their ground state (12 atoms, 72 k-points, further k-points of its own for the field's response): 21 s on 16 vCPUs (AMD EPYC).", "pydefect, finite-size charge corrections, 37 runs: 2 to 4 s each on 4 vCPUs, summing to 96 s.", "Its runs, timed or not, include those on the perfect crystal, and any on an element, but not those behind its hull of competing phases."]}}